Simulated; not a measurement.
{"formula": "K4B10O15(OH)4", "space_group": "C2/c", "property": "doping limits", "method": {"name": "r²SCAN supercells of the charged native defects, at one k-point, corrected for their size, and set against HSE06's band edges", "program": "VASP 6.6.1, with our DFT code for the band edges and the permittivity, and pydefect 0.10.1 for the correction", "known_error": "Where two crystals' limits differed by 0.75 eV or more, the one with the lower value had reached the higher measured carrier density in 26 of 26 p-type pairs, mostly against three oxides, and 36 of 47 n-type ones, and in wide gaps the limits can be too hopeful by 0.7 eV or more."}, "notes": ["A limit is the Fermi level at which the first of these native defects costs nothing, and says nothing of whether a dopant dissolves or is shallow.", "The remaining notes are on the crystal's structure and ground state.", "The gap in r²SCAN is typically 20 to 30% too narrow, by our tests."], "caution": "Some of these results are doubtful; see the notes after them.", "values": {"host_band_gap_eV": 7.01, "p_type_limit_above_valence_band_eV": 1.34, "n_type_limit_below_conduction_band_eV": 2.51, "growth_for_these_limits": "the best for each doping", "are_only_lower_bounds": true}, "structure": {"cell": {"a": 18.021, "b": 6.852, "c": 13.239, "beta": 95.19}, "sites": [["K", "8f", 0.0611, 0.1333, 0.4326], ["K", "8f", 0.2162, 0.3907, 0.347], ["H", "8f", 0.0625, 0.3428, 0.2239], ["H", "8f", 0.1684, 0.0912, 0.8451], ["B", "8f", 0.036, 0.34, 0.83], ["B", "8f", 0.0828, 0.1569, 0.6879], ["B", "8f", 0.109, 0.3909, 0.9977], ["B", "8f", 0.1303, 0.1645, 0.1453], ["B", "8f", 0.2259, 0.4038, 0.0993], ["O", "4e", 0, 0.5392, 0.25], ["O", "8f", 0.019, 0.2063, 0.6299], ["O", "8f", 0.0731, 0.4598, 0.9104], ["O", "8f", 0.0887, 0.2327, 0.0495], ["O", "8f", 0.0939, 0.2267, 0.233], ["O", "8f", 0.0957, 0.2191, 0.7866], ["O", "8f", 0.136, 0.0474, 0.6455], ["O", "8f", 0.1739, 0.4949, 0.0317], ["O", "8f", 0.2049, 0.0123, 0.8883], ["O", "8f", 0.2089, 0.2414, 0.1503]], "relaxed_in": "r²SCAN", "starting_structure": "a measured one from the Crystallography Open Database"}, "ground_state": {"method": "r²SCAN", "program": "our DFT code", "energy_above_hull_meV_per_atom": 0, "magnetic_order": "none"}, "notes_on_the_results": {"notes": ["The limits are from vacancies of K, H, B and O; interstitial K, H, B and O; the antisites O on K, O on H, O on B, K on O, H on O, B on O, B on H and H on B. Of the sites of B and O, only three each were calculated. Net charges are in brackets, with any spin. With its electrons paired, each is taken at its usual charges, or, if it has none, at growing charges of both signs, up to one that is too great for it, and beyond 4 only as far as its ions' full charges lead. Unpaired electrons are tried where one of those states has a level for them. A listed state needn't be the defect's stable one anywhere in the gap, and at a high charge may include carriers that the host traps beside it. The supercell has 148 atoms, and its images lie 9.6 Å apart. There, at one mean-value k-point, away from Γ, VASP relaxed 163 defect structures with PBEsol, and then, with r²SCAN, each defect's best at each charge that it held. A relaxation stops, often at its first step in the second functional, once it is predicted to gain under 4 meV more in the first or 8 meV in the second, and that gain is counted. One that runs out of steps may have up to 50 meV left. The size correction (after Kumagai and Oba) uses a static permittivity of 4.8 to 5.6 by axis.", "Aligned by the mean electrostatic potential, HSE06's valence-band top lies 0.85 eV below r²SCAN's, and its conduction-band bottom 0.30 eV above r²SCAN's, whose gap is 5.85 eV with the supercell's settings. The chemical potentials are bounded by the crystal's competing phases, calculated in our DFT code with r²SCAN at 0 K, and by H₂ and O₂ at 1000 K and 1 bar, with free energies from CODATA and the NIST-JANAF tables. Any lower form of its own formula is ignored.", "p-type limit: 1.34 eV, counted from the valence-band top into the gap. With the Fermi level there, the O vacancy (2+) and interstitial H (+) cost nothing. This is in the growth that favours p-type doping most, with chemical potentials, counted from the elements at 0 K, of −3.32 eV for K, −1.01 eV for H, −4.86 eV for B and −1.10 eV for O, in equilibrium with O₂ gas at 1000 K and 1 bar and solid K₂B₆O₉(OH)₂ from the Materials Project.", "In that growth, with the Fermi level at the valence-band top, the formation energies, in the order in which the donors would pin it, are −2.67 eV for the O vacancy (2+), −1.34 eV for interstitial H (+), −1.85 eV for B on H (2+), −2.19 eV for K on O (3+), −0.47 eV for interstitial K (+), −0.58 eV for interstitial B (3+), 1.02 eV for H on O (+), 2.08 eV for K on O (2+, spin 1/2), 2.42 eV for interstitial B (2+, spin 1/2), 1.33 eV for O on K (+, spin 1), 1.73 eV for O on H (+), 2.39 eV for the O vacancy (+, spin 1/2), 3.33 eV for B on H (+, spin 1/2), 4.06 eV for K on O (+), 4.51 eV for O on B (+) and 8.03 eV for B on O (+). For O on K (3+), B on O (3+) and B on O (2+) there is only a rough estimate from PBEsol, by which each would pin the Fermi level later. Around the O vacancy (2+), one B atom nearby moves 1.1 Å away from the site, and then has 3 O at 1.34 to 1.41 Å.", "n-type limit: 2.51 eV, counted from the conduction-band bottom into the gap. With the Fermi level there, the K vacancy (−) and the H vacancy (−) cost nothing. This is in the growth that favours n-type doping most, with chemical potentials, counted from the elements at 0 K, of −2.34 eV for K, −0.71 eV for H, −3.87 eV for B and −1.89 eV for O, in equilibrium with H₂ gas at 1000 K and 1 bar and solid K₂B₄O₇ from the Materials Project.", "In that growth, with the Fermi level at the conduction-band bottom, the formation energies, in the order in which the acceptors would pin it, are −2.51 eV for the K vacancy (−), −2.51 eV for the H vacancy (−), −4.73 eV for interstitial O (2−), −5.94 eV for O on K (3−), −3.60 eV for H on B (2−), −4.26 eV for O on H (3−), −3.84 eV for the B vacancy (3−), −2.52 eV for O on K (2−, spin 1/2), −1.21 eV for interstitial H (−), −1.17 eV for interstitial O (−, spin 1/2), −2.12 eV for O on H (2−, spin 1/2), −3.51 eV for O on B (5−), −2.47 eV for O on B (4−, spin 1/2), −1.17 eV for the B vacancy (2−, spin 1/2), −1.21 eV for O on B (3−), −0.08 eV for H on B (−, spin 1/2), 0.90 eV for O on B (2−, spin 1/2), 1.37 eV for O on H (−), 1.52 eV for O on K (−), 4.85 eV for B on O (3−), 6.61 eV for K on O (3−), 2.92 eV for O on B (−), 6.07 eV for B on O (2−, spin 1/2), 6.34 eV for K on O (2−, spin 1/2), 6.14 eV for K on O (−) and 6.98 eV for B on O (−). Where a defect costs more at a greater charge, by these energies it never takes that charge with the Fermi level in the gap. For a lower form of O on H (3−) and a lower form of O on B (3−) there is only a rough estimate from PBEsol, by which each would pin the Fermi level later. Around the K vacancy (−), its 7 nearest O (at first 2.69 to 2.96 Å away) move by up to 0.2 Å outwards, its nearest H (at first 3.10 Å away) moves by under 0.05 Å on average, and its nearest B (at first 3.26 Å away) moves by under 0.05 Å on average.", "HSE06 often falls short in a gap this wide. DD-RSH-CAM, a hybrid whose exact exchange follows the crystal's screening in r²SCAN, puts the band edges 10.0 eV apart, by our DFT code and without spin–orbit coupling. In oxides that is often 0.5 eV or more too wide. With its edges in place of HSE06's, the same defects would give a p-type limit of 3.50 eV and an n-type limit of 3.35 eV. That can't be trusted across so large a difference, but the limits from HSE06 are probably too hopeful.", "O on K (2+), O on H (3+), O on H (2+), O on B (3+), O on B (2+), B on O (5+) and B on O (4+) are left out, since each doesn't hold that charge here, and takes electrons from the valence band or from distant atoms. Whether a defect holds a charge was tested only in PBEsol or r²SCAN, so a state that is left out might be held with the Fermi level between r²SCAN's band edge and HSE06's. One of the runs for each of O on H (3+), B on O (3+) and O on K (3−) gave no usable energy, so a cheaper form may have been missed.", "A self-trapped hole in the perfect crystal, which isn't counted here, costs nothing with the Fermi level 1.44 eV above the valence-band top, so by this method it pins the Fermi level there first.", "A separate study of interstitial H found a state at a charge of +1 that isn't counted here. In the same growth it would put the p-type limit at 1.97 eV, so the one that is given may be too hopeful."]}, "run_times": {"this_property": ["Our DFT code, r²SCAN single point (74 atoms, 15 k-points): 25 s on 16 vCPUs (Intel Xeon).", "Our DFT code, HSE06 single point with band energies (74 atoms, 9 k-points, bands at 1 k-point): 3.9 min on 32 vCPUs (Intel Xeon).", "Our DFT code, r²SCAN single point with band energies (74 atoms, 30 k-points, bands at 4 k-points): 21 s on 16 vCPUs (Intel Xeon).", "Our DFT code, r²SCAN DFPT Γ-point phonons, permittivity and Born charges with their ground state (74 atoms, 15 k-points, further k-points of its own for the field's response): 6.8 min on 16 vCPUs (Intel Xeon).", "pydefect, finite-size charge corrections, 202 runs: 1 to 5 s each on 4 vCPUs, summing to 8.5 min.", "Our DFT code, r²SCAN DFPT permittivity and Born charges with their ground state (74 atoms, 15 k-points, further k-points of its own for the field's response): 52 s on 16 vCPUs (Intel Xeon).", "Our DFT code, RPA@r²SCAN dielectric matrix at one q-point with its ground state (74 atoms, 3 k-points, 3,396 empty bands, 100 eV screening cutoff): 6.5 min on 16 vCPUs (Intel Xeon).", "Our DFT code, DD-RSH-CAM single point (74 atoms, 9 k-points): 2.6 min on 32 vCPUs (Intel Xeon).", "Our DFT code, DD-RSH-CAM's screened stand-in single point with band energies (74 atoms, 9 k-points, bands at 1 k-point): 3.8 min on 32 vCPUs (Intel Xeon).", "Its runs, timed or not, include those on the perfect crystal, and any on an element, but not those behind its hull of competing phases."]}}